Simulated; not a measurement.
{"formula": "Na2C2", "space_group": "I4_1/acd", "property": "relaxed structure and formation energy", "method": {"name": "r²SCAN", "program": "dft", "known_error": "On alloys and other crystals with few anions or none in our tests, it missed measured formation enthalpies by 0.05 eV per atom and volumes by 1.5% on average. Its competing phases and elements may have used any of our builds. Put on one zero, their energies agreed within 0.13 meV per atom in nine of ten, but about one magnetic run in fifty ended in another state."}, "notes": ["A learned potential took the relaxation's first steps, and DFT finished it. No distortion of lower symmetry was looked for, except any that an order of spins or orbitals brings, so the crystal may be unstable against one.", "The hull is built from a list of measured and predicted phases of these elements, in the same method. Most of those were relaxed by a learned potential and then loosely by DFT, which in a few left the potential's cell as it was.", "The formation energy is relative to bcc Na and graphite.", "The gap in r²SCAN is typically 20 to 30% too narrow, by our tests."], "values": {"formation_energy_eV_per_atom": 0.114, "energy_above_hull_meV_per_atom": 115, "cohesive_energy_eV_per_atom": 4.23, "band_gap_eV": 3.7, "gap_is_direct": false, "least_direct_gap_eV": 3.83, "density_g_per_cm3": 1.64, "volume_Å3_per_atom": 17.68, "magnetic_order": "none", "dimensions_of_bonding": 3, "is_polar": false, "nearest_neighbours_Å": {"C–C": 1.25, "Na–C": 2.6}, "neighbours": {"Na": "6 C (2 at 2.60, 2 at 2.62 and 2 at 2.76 Å)", "C": "1 C at 1.25 Å and 6 Na (2 at 2.60, 2 at 2.62 and 2 at 2.76 Å)"}, "shortest_distances_of_other_pairs_Å": {"Na–Na": 3.19}, "lowest_mixture_of_other_formulas": [{"formula": "NaC64", "space_group": "P6_3/mmc", "share_of_atoms": 0.508, "formation_energy_eV_per_atom": -0.001, "structure_is_from": "the Materials Project"}, {"formula": "Na", "share_of_atoms": 0.492}], "energy_above_that_mixture_meV_per_atom": 115}, "measured": ["Measured at an unlisted temperature: a = 6.743 Å and c = 12.674 Å (Atoji, Journal of Chemical Physics 60, 3324, 1974; COD 1541942). The relaxed volume is 1.8% smaller. In the measured cell, the relaxed fractional coordinates put every atom within 0.03 Å of its measured place. One C atom's nearest C in the measured crystal lies at 1.20 Å, and in the relaxed one those two lie 1.25 Å apart. Either the calculation or the measurement may be at fault, since published coordinates are often much less sure than the cell.", "The measured enthalpy of formation is 0.0445 eV per atom, at 298 K, from a table of selected values, taken here to be of the form with space group I4_1/acd (assessed by Wagman et al., NBS Technical Note 270-8, 1981).", "The measured highest Raman-active phonon that isn't an LO mode is 1845 cm⁻¹, by Raman scattering, on a powder (Hemmersbach et al., Zeitschrift für anorganische und allgemeine Chemie, 1999).", "A measured enthalpy of formation is usually for about 298 K, and from the elements in their standard states. It includes zero-point motion and the heat that the compound and its elements take up from 0 K, which a calculated formation energy leaves out.", "Measured: density 1.575 g/cm³ (288 K).", "Measured: density 1.6 g/cm³ (X-ray).", "Measured: density 1.575 g/cm³ (tetragonal).", "Measured: formation enthalpy 17.16 kJ/mol (298 K).", "Measured: formation enthalpy 4.1 kcal/mol.", "Measured: volume 18.12 Å³/atom (diffraction)."], "structure": {"origin_choice": 2, "cell": {"a": 6.721, "c": 12.523}, "sites": [["Na", "16e", 0.1864, 0, 0.25], ["C", "16f", 0.0659, 0.3159, 0.125]], "relaxed_in": "r²SCAN", "before_relaxation": {"source": "a measured one from the Crystallography Open Database", "space_group": "I4_1/acd", "origin_choice": 2, "cell": {"a": 6.743, "c": 12.674}, "sites": [["Na", "16e", 0.19, 0, 0.25], ["C", "16f", 0.0629, 0.3129, 0.125]]}}, "notes_on_the_results": {"notes": ["Through its 6 C, Na shares faces with 2 Na, edges with 8 Na, and corners with 8 Na (Na–C–Na 111 to 134°).", "Another structure of this formula, a measured one (COD 1531708) in space group Immm, is level with the crystal, and has nearly the same volume.", "The relaxed crystal is itself among the listed phases, one from the Materials Project, and the Materials Project or the COD lists a sample in its space group.", "No moments survive from a start with parallel spins.", "The band gap is indirect, from Γ to the zone-boundary point k = (0, 0, 1). The least direct gap lies at a point near k = (0, 0, 0.83). Here k is in the reciprocal axes of the conventional cell."]}, "run_times": {"relaxation_and_ground_state": ["r²SCAN single point, 2 runs (16 atoms): 8 s (32 k-points, spin-polarised) and 8 s (147 k-points) on 4 vCPUs (AMD EPYC).", "r²SCAN relaxation (16 atoms, 32 k-points, 5 steps): 9 s on 4 vCPUs (AMD EPYC).", "r²SCAN single point with band energies, 3 runs (16 atoms, 32 k-points): from 7 s (bands at 6 k-points) to 10 s (bands at 40 k-points) on 4 vCPUs (AMD EPYC), summing to 24 s.", "Together these used 3.3 vCPU-minutes."]}}